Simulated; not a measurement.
{"formula": "Pt2RhSb", "space_group": "P4/mmm", "property": "surface energy and work function", "of": {"face": "(1 0 1)", "terminations": ["PtRh, with PtSb at 1.43 Å beneath it as cut", "PtSb, with PtRh at 1.42 Å beneath it as cut"]}, "method": {"name": "r²SCAN on a slab", "program": "dft", "known_error": "In our r²SCAN tests, work functions were 0.2 eV too low on average and up to 0.7 (37 faces of 16 crystals), and five elements' mean surface energies within 21% of measurement; compounds' are untested."}, "notes": ["The surface stress is rough: in our test on one face of a metal, it went from 0.8 to 1.9 N/m with the mesh and the thickness.", "The cut breaks 17.8 Pt–Rh (2.85 Å), 17.8 Pt–Sb (2.85 Å), 8.9 Pt–Pt (2.79 Å) and 8.9 Rh–Sb (2.79 Å) bonds per nm², for the two new faces together.", "The slab's two sides differ, so its energy and stress are their means, and any pair of numbers is in the order of the terminations.", "The slab is bare and stoichiometric. A learned potential (PET-OMat) chose its cut and starting positions, from which r²SCAN relaxed it, with its middle held. A reconstruction may have been missed, and no other thickness was tried.", "The values leave out spin–orbit coupling."], "caution": "Some of these results are doubtful; see the notes after them.", "values": {"mean_surface_energy_J_per_m2": 1.26, "work_function_eV": [4.6, 4.49], "mean_tensile_surface_stress_averaged_over_directions_N_per_m": 1.8, "outer_atoms_move_out_from_slab_middle_A": [{"Pt": -0.35, "Rh": -0.29}, {"Pt": -0.17, "Sb": 0.05}]}, "structure": {"cell": {"a": 3.949, "c": 4.118}, "sites": [["Pt", "2e", 0, 0.5, 0.5], ["Rh", "1a", 0, 0, 0], ["Sb", "1c", 0.5, 0.5, 0]], "relaxed_in": "r²SCAN", "starting_structure": "a calculated one from the Alexandria database", "slab": {"atoms": 20, "thickness_A": 14.3, "surface_cell": {"a": 3.95, "b": 5.71, "gamma": 90.0}}}, "ground_state": {"method": "r²SCAN", "program": "dft", "energy_above_hull_meV_per_atom": 63, "magnetic_order": "none"}, "notes_on_the_results": {"notes": ["Relaxing moves Sb atoms by up to 1.6 Å, so the values are of a face that has rearranged, and may no longer end as it was cut.", "Another cut of this face gives 1.15 J/m²."]}, "run_times": {"this_property": ["The learned potential PET-OMat, first guess at the structure, which DFT may not use (4 atoms): 10 s on 4 vCPUs (AMD EPYC).", "The learned potential PET-OMat, screening and relaxations of candidate slabs, 3 runs (at most 112 atoms): from 42 s (1 face) to 2.9 min (13 faces) on 16 vCPUs (AMD EPYC), summing to 4.4 min.", "r²SCAN relaxation in a fixed cell, 5 runs (cell with vacuum): from 29 s (16 atoms, 100 k-points, 5 steps) to 1.8 min (40 atoms, 35 k-points, 6 steps) on 16 vCPUs (Intel Xeon), summing to 5.4 min.", "r²SCAN single point, 5 runs: from 27 s (8 atoms, 1,610 k-points) to 1.8 min (40 atoms, 70 k-points, cell with vacuum) on 16 vCPUs (Intel Xeon), summing to 6.2 min.", "r²SCAN single point, 5 runs: from 21 s (4 atoms, 3,136 k-points) to 90 s (16 atoms, 196 k-points, cell with vacuum) on 4 vCPUs (Intel Xeon), summing to 5.0 min.", "Together these used 4.6 vCPU-hours.", "These runs were for 5 cuts of its faces together."]}}